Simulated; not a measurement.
{"material": "amorphous SiO₂/largely crystalline HfO₂ with an oxide layer of 75% Sn and 25% Sc", "family": "dipole layers between amorphous silica and largely crystalline hafnia", "design": {"dopant": "Sc", "codopant": "Sn", "share": 75}, "added_cations_1e14_per_cm2": {"Sc": 1.81, "Sn": 5.44}, "method": "Learned potentials made this structure. NEP89 quenched the two films, and PET-MAD relaxed them, and then, with every mass set to 25 u, melted the middle of the stack at 5000 K, held it at 3200 K for 4.5 ps, cooled it to 1400 K in 9 ps and then to 100 K, and relaxed it. r²SCAN at 500 eV (PAW, Γ point, dipole correction) then relaxed it for up to 12 steps, towards 0.12 eV/Å. Atoms tagged 0 stayed where the potentials put them, and those tagged 2 moved as one body. The undoped stacks' and crystalline oxides' values were calculated beforehand in the DFT code, with the same PAW files. A threshold shift is the vacuum step of a blank, which is the same stack with a layer of HfO₂, less this stack's.", "check_against_measurements": "This method missed its check: for six elements, differences between mean shifts were 0.32 V off, where 0.25 was allowed and predicting no change gives 0.44. That supports a large change's direction, and not its size. The other quantities are unchecked. Measured with Sc alone, in other stacks: −0.05 V for a whole film of its oxide, with fixed charge taken out (Adachi et al., ECS Transactions 11(4), 157, 2007). No measured shift was compared for Sn.", "limits": "There is no silicon channel, gate metal or fixed charge, and the layer was put at the interface by hand. The potentials have no explicit long-range electrostatics. PET-MAD's energies favour large dipoles more than r²SCAN's do, so it probably exaggerates differences between layers. The slab's free faces can set its gap. The melt's height is fixed by an assumed volume for each oxide, which the added thickness mostly repeats.", "note": "This is one small glass. Its step scatters from glass to glass by 0.6 to 1.2 V, depending on the layer, so only the mean of many is a prediction. A state's shares are as the DFT code divides it among the atoms, and another division would give other shares.", "zero_of_the_shifts": "The blank only adds HfO₂ to HfO₂, which should shift nothing, yet its vacuum step lies 0.26 ± 0.05 V from that of the stack with no layer, for an unknown cause. So the zero of these shifts is unsure by about that much, and those from the blank were mostly more negative than the measured ones. This layer's mean shift is negative from the blank and positive from the stack with no layer, so the calculation doesn't show which way it moves a threshold.", "threshold_shift_of_all_cells_V": {"mean": -0.063, "standard_error": 0.071, "cells": 120, "mean_from_the_stack_with_no_layer": 0.221}, "r2SCAN": {"vacuum_step_hafnia_less_silica_eV": -1.291, "slab_gap_eV": 3.025, "highest_filled_state_shares": {"Si": 0.01, "O": 0.96, "Hf": 0.02, "Sn": 0.01, "Sc": 0.0}, "lowest_empty_state_shares": {"Si": 0.02, "O": 0.59, "Hf": 0.06, "Sn": 0.3, "Sc": 0.04}, "threshold_shift_V": -0.249, "largest_force_left_eV_per_angstrom": 0.851, "dopants": {"Sc": {"effective_coordination_number": 4.26, "oxygen_bond_angstrom": 2.058, "share_of_its_oxygens_on_Si": 0.6, "share_of_its_oxygens_on_Hf": 0.4}, "Sn": {"effective_coordination_number": 5.01, "oxygen_bond_angstrom": 2.023, "share_of_its_oxygens_on_Si": 0.15, "share_of_its_oxygens_on_Hf": 0.73}}, "Si_O_Si_bridges": 45, "oxygens_on_one_Si": 8, "O_O_bonds": 0}, "structure_from_the_learned_potentials": {"cell_angstrom": [10.5, 10.5, 30.0], "elements": "Si O Si O O O O Si Si Si O Si Si O O O O O Si O O O Si Si O O Si O O Si Si O Si O O O O O Si O O Si O O O O O Si Si O O O O Si Si O O O O O O Si Si O O O O Si O Si O O O Hf Hf O Hf Hf O Hf Hf O O O O O O O O O Hf Hf Hf O O O O O O O Hf Hf Hf Hf O O O O Hf O O O Hf O O Hf O O O O O Hf O O O O O Hf O O O O Hf O Hf Hf Hf Hf O O O O O Hf O O O O Sn O Sn O O Sn Sn Sc O O O O Sn Sn Sc O O O O", "tags": "11111001000011011001110101010110000100111000010100101100000111001011101122211121121121111122211112121112121211111212221211212212111211111211122111111111111111111111111", "positions_angstrom": [[7.435, 6.771, 10.173], [4.305, 7.434, 10.002], [1.75, 4.326, 10.915], [4.072, 1.426, 12.688], [7.013, 0.615, 9.645], [4.228, 0.771, 6.289], [3.615, 0.023, 8.644], [10.444, 6.66, 10.41], [8.544, 1.323, 6.405], [1.654, 8.799, 6.909], [7.317, 7.693, 6.386], [6.32, 3.353, 6.441], [5.838, 6.682, 13.983], [0.016, 2.119, 12.354], [10.498, 6.438, 8.83], [1.831, 2.965, 15.605], [8.91, 6.929, 10.725], [3.289, 8.769, 6.74], [4.272, 9.977, 7.258], [6.691, 8.176, 10.486], [0.747, 0.7, 17.619], [5.556, 7.698, 15.191], [1.027, 1.058, 6.12], [6.267, 2.034, 9.422], [3.034, 5.487, 8.306], [4.792, 1.936, 10.118], [7.544, 6.204, 7.029], [0.665, 8.047, 10.703], [8.376, 9.32, 8.269], [4.563, 10.436, 13.054], [6.051, 4.343, 10.818], [3.107, 3.1, 7.415], [0.102, 6.146, 7.25], [7.594, 2.522, 5.856], [7.888, 10.376, 5.989], [9.454, 4.005, 14.714], [9.104, 5.886, 6.722], [1.35, 9.315, 8.451], [4.114, 2.486, 11.491], [9.578, 0.354, 10.375], [0.461, 5.333, 11.262], [2.081, 4.222, 7.95], [1.308, 1.248, 7.726], [0.946, 4.78, 6.943], [2.177, 1.953, 5.342], [2.604, 2.97, 11.223], [8.712, 1.345, 8.049], [5.22, 8.248, 11.14], [7.343, 9.203, 6.989], [6.665, 4.953, 6.448], [5.901, 10.406, 13.988], [1.139, 9.95, 5.862], [4.874, 9.749, 11.588], [3.86, 5.904, 9.632], [8.544, 0.18, 9.173], [5.803, 9.532, 7.381], [6.145, 2.661, 7.919], [0.892, 7.412, 6.601], [7.179, 6.339, 8.608], [4.633, 5.56, 13.952], [1.369, 3.889, 9.365], [9.836, 0.674, 11.99], [2.012, 0.276, 8.837], [4.918, 3.121, 5.604], [2.908, 5.557, 10.952], [10.025, 1.533, 5.76], [1.816, 0.124, 10.459], [1.412, 9.3, 11.416], [7.05, 3.203, 10.263], [3.613, 2.255, 6.115], [3.264, 5.705, 16.684], [5.175, 7.394, 12.552], [1.965, 9.617, 22.809], [8.971, 7.946, 23.939], [0.232, 5.509, 22.331], [0.138, 5.938, 16.461], [8.969, 2.644, 21.721], [4.663, 9.336, 15.778], [8.98, 4.519, 22.837], [3.26, 4.536, 15.026], [5.574, 7.746, 20.133], [7.221, 6.7, 24.067], [3.636, 6.423, 20.312], [7.195, 1.039, 21.506], [5.469, 1.553, 23.514], [3.188, 8.645, 16.8], [7.213, 6.283, 20.442], [5.55, 6.636, 18.48], [2.008, 4.313, 18.611], [7.517, 2.056, 17.891], [3.712, 0.218, 23.346], [7.213, 0.217, 23.358], [5.468, 7.954, 23.933], [4.574, 9.298, 19.669], [3.755, 3.636, 21.19], [8.835, 6.779, 18.381], [5.557, 1.521, 19.622], [3.723, 9.14, 24.649], [9.12, 1.566, 19.965], [8.971, 1.549, 23.529], [3.873, 5.305, 18.517], [1.688, 2.52, 17.63], [3.678, 0.558, 19.477], [3.732, 5.512, 22.329], [1.963, 4.25, 13.31], [1.97, 1.553, 23.511], [7.188, 3.585, 21.29], [1.96, 7.047, 22.133], [7.275, 5.202, 18.604], [3.711, 1.085, 21.49], [7.872, 4.819, 16.69], [7.272, 8.978, 20.068], [1.97, 2.612, 21.706], [5.482, 4.526, 22.826], [0.241, 3.58, 21.351], [0.21, 0.215, 23.356], [5.462, 7.046, 22.127], [3.721, 6.698, 24.07], [3.574, 1.723, 17.789], [0.217, 9.135, 24.658], [5.548, 0.209, 16.936], [7.474, 0.609, 19.402], [7.211, 9.138, 24.658], [1.561, 6.972, 18.402], [1.98, 4.523, 22.828], [0.222, 6.695, 24.076], [10.458, 8.844, 20.409], [7.236, 5.51, 22.329], [8.879, 4.4, 19.335], [9.082, 10.055, 18.431], [2.194, 6.59, 14.542], [5.47, 9.618, 22.797], [5.52, 2.207, 17.132], [2.088, 9.708, 19.658], [0.013, 5.283, 18.425], [0.266, 0.272, 19.616], [5.483, 2.558, 21.668], [1.967, 7.949, 23.938], [0.34, 8.618, 15.836], [4.558, 3.321, 15.81], [0.373, 1.008, 21.57], [8.974, 7.042, 22.131], [8.965, 9.613, 22.812], [1.762, 7.783, 20.17], [6.861, 5.654, 11.212], [2.61, 8.506, 12.115], [10.326, 3.372, 17.494], [0.36, 9.996, 12.455], [9.862, 10.113, 16.537], [7.377, 6.262, 14.047], [8.692, 2.927, 16.412], [5.088, 3.721, 11.962], [9.682, 1.392, 15.344], [1.752, 7.331, 16.36], [7.677, 0.615, 14.47], [8.9, 5.861, 15.295], [5.456, 4.056, 18.425], [5.071, 4.852, 9.616], [7.04, 2.263, 15.392], [3.573, 9.806, 14.161], [8.862, 7.698, 20.143], [0.546, 3.016, 14.04], [3.034, 6.753, 12.846], [0.228, 6.22, 20.392], [8.155, 9.639, 15.647], [8.382, 0.58, 12.66], [1.843, 1.804, 19.704]]}, "structure_after_r2SCAN": {"cell_angstrom": [10.5, 10.5, 30.0], "elements": "Si O Si O O O O Si Si Si O Si Si O O O O O Si O O O Si Si O O Si O O Si Si O Si O O O O O Si O O Si O O O O O Si Si O O O O Si Si O O O O O O Si Si O O O O Si O Si O O O Hf Hf O Hf Hf O Hf Hf O O O O O O O O O Hf Hf Hf O O O O O O O Hf Hf Hf Hf O O O O Hf O O O Hf O O Hf O O O O O Hf O O O O O Hf O O O O Hf O Hf Hf Hf Hf O O O O O Hf O O O O Sn O Sn O O Sn Sn Sc O O O O Sn Sn Sc O O O O", "tags": "11111001000011011001110101010110000100111000010100101100000111001011101122211121121121111122211112121112121211111212221211212212111211111211122111111111111111111111111", "positions_angstrom": [[7.476, 6.834, 10.148], [4.084, 7.525, 9.915], [1.647, 4.287, 11.038], [3.943, 1.375, 12.607], [7.061, 0.646, 9.684], [4.228, 0.771, 6.289], [3.615, 0.023, 8.644], [10.443, 6.725, 10.402], [8.544, 1.323, 6.405], [1.654, 8.799, 6.909], [7.317, 7.693, 6.386], [6.32, 3.353, 6.441], [5.31, 6.678, 13.819], [-0.415, 2.042, 12.143], [10.498, 6.438, 8.83], [1.253, 2.966, 15.201], [8.955, 7.254, 10.624], [3.289, 8.769, 6.74], [4.272, 9.977, 7.258], [6.58, 8.151, 10.408], [0.186, 0.496, 17.201], [4.827, 7.609, 15.034], [1.027, 1.058, 6.12], [6.328, 2.067, 9.418], [3.034, 5.487, 8.306], [4.874, 1.928, 10.095], [7.544, 6.204, 7.029], [0.98, 7.88, 11.007], [8.376, 9.32, 8.269], [4.046, 10.278, 12.932], [6.138, 4.389, 10.858], [3.107, 3.1, 7.415], [0.102, 6.146, 7.25], [7.594, 2.522, 5.856], [7.888, 10.376, 5.989], [8.804, 3.971, 14.412], [9.104, 5.886, 6.722], [1.35, 9.315, 8.451], [4.198, 2.475, 11.459], [9.612, 0.162, 10.322], [0.294, 5.358, 11.158], [2.081, 4.222, 7.95], [1.308, 1.248, 7.726], [0.946, 4.78, 6.943], [2.177, 1.953, 5.342], [2.774, 3.058, 11.07], [8.712, 1.345, 8.049], [5.092, 8.316, 10.985], [7.343, 9.203, 6.989], [6.665, 4.953, 6.448], [5.435, 9.988, 13.811], [1.139, 9.95, 5.862], [4.745, 9.808, 11.405], [3.774, 5.929, 9.662], [8.544, 0.18, 9.173], [5.803, 9.532, 7.381], [6.145, 2.661, 7.919], [0.892, 7.412, 6.601], [7.179, 6.339, 8.608], [4.097, 5.57, 13.598], [1.349, 3.922, 9.388], [9.557, 0.53, 11.921], [2.012, 0.276, 8.837], [4.918, 3.121, 5.604], [2.771, 5.611, 10.947], [10.025, 1.533, 5.76], [1.736, 0.2, 10.444], [1.36, 9.464, 11.469], [7.106, 3.27, 10.202], [3.613, 2.255, 6.115], [2.674, 5.604, 16.225], [4.892, 7.424, 12.357], [1.29, 9.441, 22.384], [8.296, 7.77, 23.515], [-0.443, 5.333, 21.906], [-0.347, 5.763, 16.132], [8.287, 2.459, 21.243], [4.206, 9.307, 15.761], [8.305, 4.344, 22.412], [2.741, 4.46, 14.555], [4.922, 7.551, 19.716], [6.546, 6.525, 23.642], [2.999, 6.259, 19.93], [6.477, 0.866, 21.079], [4.794, 1.377, 23.089], [2.654, 8.538, 16.604], [6.568, 6.093, 20.019], [4.934, 6.412, 18.094], [1.431, 4.102, 18.172], [6.788, 2.294, 17.668], [3.037, 0.042, 22.922], [6.538, 0.041, 22.933], [4.793, 7.778, 23.508], [3.87, 9.1, 19.352], [3.067, 3.466, 20.795], [8.202, 6.502, 17.957], [4.817, 1.42, 19.26], [3.048, 8.964, 24.225], [8.382, 1.351, 19.528], [8.296, 1.374, 23.105], [3.197, 5.238, 18.109], [1.105, 2.323, 17.185], [2.985, 0.352, 19.087], [3.057, 5.336, 21.905], [1.452, 4.039, 12.82], [1.295, 1.378, 23.087], [6.493, 3.454, 20.766], [1.285, 6.871, 21.708], [6.667, 4.767, 18.358], [3.014, 0.91, 21.08], [7.242, 4.648, 16.417], [6.617, 8.786, 19.598], [1.301, 2.44, 21.295], [4.807, 4.35, 22.402], [-0.427, 3.398, 20.948], [-0.464, 0.04, 22.932], [4.787, 6.87, 21.702], [3.046, 6.523, 23.645], [2.97, 1.371, 17.278], [-0.458, 8.96, 24.233], [5.323, 0.067, 17.034], [6.678, 0.414, 18.87], [6.536, 8.962, 24.233], [1.116, 6.753, 18.033], [1.306, 4.348, 22.403], [-0.453, 6.519, 23.651], [9.75, 8.666, 19.886], [6.561, 5.334, 21.904], [8.384, 4.208, 19.06], [8.398, 10.004, 17.915], [1.639, 6.536, 14.08], [4.795, 9.442, 22.373], [4.848, 2.159, 16.853], [1.386, 9.567, 19.305], [-0.535, 5.072, 18.066], [-0.456, 0.13, 19.182], [4.804, 2.379, 21.243], [1.292, 7.773, 23.513], [-0.194, 8.403, 15.51], [3.962, 3.272, 15.472], [-0.315, 0.842, 21.134], [8.299, 6.866, 21.707], [8.29, 9.437, 22.387], [1.118, 7.636, 19.781], [7.065, 5.659, 11.199], [2.662, 9.061, 12.313], [9.723, 3.158, 17.114], [0.188, 9.983, 12.462], [9.329, 9.943, 16.118], [6.836, 6.287, 13.978], [8.048, 2.791, 16.054], [5.255, 3.632, 11.999], [9.067, 1.278, 15.0], [1.275, 7.193, 15.992], [7.129, 0.388, 14.138], [8.322, 5.856, 15.213], [4.673, 3.861, 18.1], [5.065, 4.993, 9.786], [6.423, 1.984, 15.111], [3.166, 10.181, 14.373], [8.186, 7.478, 19.686], [-0.083, 3.055, 13.755], [2.64, 7.032, 12.539], [-0.381, 6.073, 19.971], [7.716, 9.359, 15.185], [8.065, 0.286, 12.426], [1.196, 1.654, 19.253]]}, "run_times": ["melt and quench of 2 cells with the learned potential PET-MAD, 64 runs (167 atoms): 2,119 to 5,516 s each on 4 vCPUs (AMD EPYC, Intel Xeon).", "r²SCAN relaxation, 127 runs (167 atoms): 116 to 1,240 s each on 16 vCPUs (AMD EPYC, Intel Xeon).", "HSE06 single point, 4 runs (167 atoms): 439 to 842 s each on 16 vCPUs (AMD EPYC, Intel Xeon)."]}